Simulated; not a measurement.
{"formula": "V2Mn4Al3", "space_group": "P-3m1", "property": "relaxed structure and formation energy", "method": {"name": "r²SCAN", "program": "dft", "known_error": "On magnetic metals in our tests, it missed measured formation enthalpies by 0.08 eV per atom and volumes by 2% on average. Its competing phases and elements may have used any of our builds. Put on one zero, their energies agreed within 0.13 meV per atom in nine of ten, but about one magnetic run in fifty ended in another state."}, "notes": ["A learned potential took the relaxation's first steps, and DFT finished it. No distortion of lower symmetry was looked for, except any that an order of spins or orbitals brings, so the crystal may be unstable against one.", "The hull is built from a list of measured and predicted phases of these elements, in the same method. Most of those were relaxed by a learned potential and then loosely by DFT, which in a few left the potential's cell as it was.", "In our tests the cohesive energies of 22 transition metals missed by 0.4 eV per atom on average, and a compound carries its elements' errors in proportion.", "The states at the Fermi level are averaged over about 0.1 eV.", "A label such as Mn1 counts that element's sites, in the structure's order.", "The formation energy is relative to bcc V, antiferromagnetic δ-Mn (lower in r²SCAN than its usual form) and fcc Al.", "Our list of phases has no other structure of this formula, so none was compared.", "r²SCAN can give a metal moments that are too large, or that the real one lacks, and can choose the wrong order.", "r²SCAN's large moments on Mn made several metals' volumes over 5% too large in our tests."], "structure": {"cell": {"a": 4.28, "c": 7.915}, "sites": [["V", "2d", "1/3", "2/3", 0.2193], ["Mn", "2c", 0, 0, 0.3337], ["Mn", "2d", "1/3", "2/3", 0.8914], ["Al", "1a", 0, 0, 0], ["Al", "2d", "1/3", "2/3", 0.5671]], "relaxed_in": "r²SCAN", "before_relaxation": {"source": "a calculated one from the Alexandria database", "space_group": "P-3m1", "cell": {"a": 4.144, "c": 7.486}, "sites": [["V", "2d", "1/3", "2/3", 0.2122], ["Mn", "2c", 0, 0, 0.3491], ["Mn", "2d", "1/3", "2/3", 0.8957], ["Al", "1a", 0, 0, 0], ["Al", "2d", "1/3", "2/3", 0.5682]]}}, "values": {"formation_energy_eV_per_atom": -0.338, "energy_above_hull_meV_per_atom": 15, "cohesive_energy_eV_per_atom": 4.01, "band_gap_eV": 0.0, "states_at_fermi_level_per_eV_per_atom": 0.44, "unenhanced_sommerfeld_coefficient_mJ_per_K2_per_mol_of_atoms": 1.03, "density_g_per_cm3": 5.32, "volume_Å3_per_atom": 13.95, "magnetic_order": "antiferromagnetic", "kind_of_order_is_decided_in_this_method": true, "net_moment_μB_per_formula_unit": 0.0, "dimensions_of_bonding": 3, "is_polar": false, "nearest_neighbours_Å": {"Mn–Al": 2.57, "V–Mn": 2.6}, "neighbours": {"V": "7 Mn (1 at 2.60, 3 at 2.62 and 3 at 2.63 Å) and 7 Al (1 at 2.75, 3 at 2.99 and 3 at 3.02 Å)", "Mn1": "7 Al (3 at 2.59, 1 at 2.64 and 3 at 3.09 Å), 3 V at 2.63 Å and 4 Mn (1 at 2.63 and 3 at 3.05 Å)", "Mn2": "4 Al (1 at 2.57 and 3 at 2.62 Å), 4 V (1 at 2.60 and 3 at 2.62 Å) and 6 Mn (3 at 3.01 and 3 at 3.05 Å)", "Al1": "8 Mn (6 at 2.62 and 2 at 2.64 Å) and 6 V at 3.02 Å", "Al2": "7 Mn (1 at 2.57, 3 at 2.59 and 3 at 3.09 Å), 3 Al at 2.69 Å and 4 V (1 at 2.75 and 3 at 2.99 Å)"}, "lowest_mixture_of_other_formulas": [{"formula": "Mn2VAl", "space_group": "Fm-3m", "share_of_atoms": 0.778, "formation_energy_eV_per_atom": -0.359, "structure_is_from": "the Materials Project"}, {"formula": "MnAl", "space_group": "P4/mmm", "share_of_atoms": 0.111, "formation_energy_eV_per_atom": -0.324, "structure_is_from": "the Materials Project"}, {"formula": "VAl3", "space_group": "I4/mmm", "share_of_atoms": 0.111, "formation_energy_eV_per_atom": -0.336, "structure_is_from": "the Materials Project"}], "energy_above_that_mixture_meV_per_atom": 15}, "notes_on_the_results": {"notes": ["The relaxed crystal is itself among the listed phases, one from Alexandria."]}, "run_times": {"relaxation_and_ground_state": ["The learned potential PET-OMat, first guess at the structure, which DFT may not use (9 atoms): 9 s on 4 vCPUs (AMD EPYC).", "r²SCAN single point, 14 runs (spin-polarised): from 12 s (9 atoms, 108 k-points) to 6.6 min (9 atoms, 405 k-points, light settings) on 4 vCPUs, summing to 38 min.", "r²SCAN single point, 8 runs (18 atoms, spin-polarised, light settings): from 27 s (225 k-points) to 3.2 min (250 k-points) on 16 vCPUs (AMD EPYC), summing to 14 min.", "r²SCAN relaxation, 4 runs (spin-polarised): from 14 s (9 atoms, 375 k-points, 4 steps) to 41 s (18 atoms, 160 k-points, 7 steps) on 4 vCPUs, summing to 2.0 min.", "r²SCAN single point, 12 runs (spin-polarised): from 8 s (9 atoms, 405 k-points, light settings) to 37 s (18 atoms, 450 k-points) on 4 vCPUs (Intel Xeon), summing to 4.1 min.", "r²SCAN single point, 13 runs (18 atoms, spin-polarised, light settings): from 8 s (225 k-points) to 27 s (250 k-points) on 16 vCPUs, summing to 3.5 min.", "r²SCAN single point (18 atoms, 250 k-points, spin-polarised, light settings): 3 s on one H100 GPU.", "r²SCAN single point with band energies (18 atoms, 450 k-points, bands at 115 k-points, spin-polarised): 29 s on 16 vCPUs (AMD EPYC).", "Together these used 7.8 vCPU-hours and 3 s of an H100."]}}